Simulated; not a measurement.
{"formula": "TaNbMnFe", "space_group": "F-43m", "property": "relaxed structure and formation energy", "method": {"name": "r²SCAN", "program": "dft", "known_error": "On magnetic metals in our tests, it missed measured formation enthalpies by 0.08 eV per atom and volumes by 2% on average. Its competing phases and elements may have used any of our builds. Put on one zero, their energies agreed within 0.13 meV per atom in nine of ten, but about one magnetic run in fifty ended in another state."}, "notes": ["A learned potential took the relaxation's first steps, and DFT finished it. No distortion of lower symmetry was looked for, except any that an order of spins or orbitals brings, so the crystal may be unstable against one.", "The values with spin–orbit coupling rest on a further run, with no atom moved and the spins started along c. All the others leave it out.", "The hull is built from a list of measured and predicted phases of these elements, in the same method. Most of those were relaxed by a learned potential and then loosely by DFT, which in a few left the potential's cell as it was.", "In our tests the cohesive energies of 22 transition metals missed by 0.4 eV per atom on average, and a compound carries its elements' errors in proportion.", "The states at the Fermi level are averaged over about 0.1 eV.", "Our list of phases has no other structure of this formula, so none was compared.", "r²SCAN puts the magnetic metals Cr, Fe and Co too low in energy beside many of their compounds, so one that has been made can seem unstable, most of all where that element is among its competing phases. In our tests, the formation energies of CoSb, Co₂P, Zr₂Co, HfCo₂, FeGe, FeSi and Cr₃Si lay about 0.1 to 0.2 eV per atom above measured ones, but those of Pt's alloys with Cr or Fe (CrPt₃, FePt, FePt₃ and Fe₃Pt) lay about as far below.", "r²SCAN can give a metal moments that are too large, or that the real one lacks, and can choose the wrong order."], "structure": {"cell": {"a": 6.113}, "sites": [["Ta", "4a", 0, 0, 0], ["Nb", "4b", 0.5, 0.5, 0.5], ["Mn", "4c", 0.25, 0.25, 0.25], ["Fe", "4d", 0.75, 0.75, 0.75]], "relaxed_in": "r²SCAN", "before_relaxation": {"source": "a calculated one from the Alexandria database", "space_group": "F-43m", "cell": {"a": 6.133}, "sites": [["Ta", "4a", 0, 0, 0], ["Nb", "4b", 0.5, 0.5, 0.5], ["Mn", "4c", 0.25, 0.25, 0.25], ["Fe", "4d", 0.75, 0.75, 0.75]]}}, "values": {"formation_energy_eV_per_atom": -0.001, "energy_above_hull_meV_per_atom": 87, "cohesive_energy_eV_per_atom": 5.57, "band_gap_eV": 0.0, "states_at_fermi_level_per_eV_per_atom": 0.55, "unenhanced_sommerfeld_coefficient_mJ_per_K2_per_mol_of_atoms": 1.31, "density_g_per_cm3": 11.18, "volume_Å3_per_atom": 14.28, "magnetic_order": "antiferromagnetic", "kind_of_order_is_decided_in_this_method": true, "net_moment_μB_per_formula_unit": 0.0, "formation_energy_with_spin_orbit_eV_per_atom": -0.008, "band_gap_with_spin_orbit_eV": 0.0, "states_at_fermi_level_with_spin_orbit_per_eV_per_atom": 0.57, "dimensions_of_bonding": 3, "is_polar": false, "nearest_neighbours_Å": {"Nb–Mn": 2.65, "Ta–Fe": 2.65, "Ta–Mn": 2.65}, "neighbours": {"Ta": "4 Mn at 2.65 Å, 4 Fe at 2.65 Å and 6 Nb at 3.06 Å", "Nb": "4 Mn at 2.65 Å, 4 Fe at 2.65 Å and 6 Ta at 3.06 Å", "Mn": "4 Nb at 2.65 Å, 4 Ta at 2.65 Å and 6 Fe at 3.06 Å", "Fe": "4 Ta at 2.65 Å, 4 Nb at 2.65 Å and 6 Mn at 3.06 Å"}, "lowest_mixture_of_other_formulas": [{"formula": "TaMn", "space_group": "Pm-3m", "share_of_atoms": 0.406, "formation_energy_eV_per_atom": -0.131, "structure_is_by_analogy": true}, {"formula": "Nb", "share_of_atoms": 0.219}, {"formula": "NbMnFe4", "space_group": "F-43m", "share_of_atoms": 0.188, "formation_energy_eV_per_atom": -0.086, "structure_is_from": "Alexandria"}, {"formula": "Ta3MnFe8", "space_group": "R3m", "share_of_atoms": 0.188, "formation_energy_eV_per_atom": -0.101, "structure_is_from": "Alexandria"}], "energy_above_that_mixture_meV_per_atom": 87}, "notes_on_the_results": {"notes": ["The formation energy is relative to bcc Ta, bcc Nb, antiferromagnetic δ-Mn (lower in r²SCAN than its usual form) and ferromagnetic bcc Fe."]}, "run_times": {"relaxation_and_ground_state": ["The learned potential PET-OMat, first guess at the structure, which DFT may not use (4 atoms): 10 s on 4 vCPUs (Intel Xeon).", "r²SCAN single point, 14 runs: from 4 s (4 atoms, 9×9×9 k-mesh, light settings) to 40 s (8 atoms, 432 k-points, spin-polarised, light settings) on 4 vCPUs (AMD EPYC), summing to 4.7 min.", "r²SCAN single point, 3 runs (spin-polarised): from 23 s (16 atoms, 256 k-points, light settings) to 35 s (8 atoms, 2,048 k-points) on 16 vCPUs (AMD EPYC), summing to 81 s.", "r²SCAN relaxation, 2 runs (4 atoms, spin-polarised): 9 s (9×9×9 k-mesh, 4 steps) and 18 s (8×8×8 k-mesh, 6 steps) on 4 vCPUs (AMD EPYC).", "r²SCAN relaxation, 4 runs (spin-polarised, 4 steps): from 12 s (4 atoms, 15×15×15 k-mesh) to 41 s (8 atoms, 2,048 k-points) on 16 vCPUs (AMD EPYC), summing to 80 s.", "r²SCAN single point, 2 runs (4 atoms, spin-polarised, light settings): 15 s (9×9×9 k-mesh) and 19 s (864 k-points) on 4 vCPUs (AMD EPYC).", "r²SCAN single point with band energies (8 atoms, 2,048 k-points, bands at 193 k-points, spin-polarised): 34 s on 16 vCPUs (AMD EPYC).", "r²SCAN single point with density of states (8 atoms, 245 k-points, 1,960-point k-mesh for the density of states, spin-polarised): 17 s on 16 vCPUs (AMD EPYC).", "r²SCAN+SOC single point with density of states (8 atoms, 245 k-points, 1,960-point k-mesh for the density of states): 41 s on 16 vCPUs (AMD EPYC).", "Together these used 91 vCPU-minutes."]}}